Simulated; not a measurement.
{"title": "First ligand exchange, on α-quartz SiO₂(0001) with 9.7 geminal silanols per nm²: SiMe₃(NMe₂) binds at O–H and loses NMe₂ as HNMe₂", "sort": "first ligand exchange", "process": "Steps of this sort occur in an inhibitor's adsorption for area-selective deposition. These molecules and this surface are one of many combinations that were calculated for comparison, and need not be a working process.", "equation": "O–H* + SiMe₃(NMe₂) → O–SiMe₃* + HNMe₂", "notation": "A star marks what is bound to the surface. Me is methyl and NMe₂ is dimethylamido.", "surface": "α-quartz SiO₂(0001) with 9.7 geminal silanols per nm²", "molecules": ["SiMe₃(NMe₂), (dimethylamino)trimethylsilane (DMATMS)", "HNMe₂, dimethylamine"], "series": [{"series": "on several surfaces: SiMe₃(NMe₂) binds at X–H and loses NMe₂ as HNMe₂", "what_changes": "the surface", "here": "α-quartz SiO₂(0001) with 9.7 geminal silanols per nm²"}], "method": {"slab": "The slab was cut from the bulk crystal, with five planes of Si. Its lowest layers are held at the bulk's places, and their cut bonds are capped with OH. Its top was annealed with the learned potential PET-MAD-S 1.6, and r²SCAN+rVV10 then chose among several forms. The cell has r²SCAN+rVV10's own lattice constants. For this record DFT relaxed all but the 56 held atoms of the slab's 147 (Si₃₅H₂₈O₈₄), in a periodic cell of 12.88 by 12.88 Å at 120° (1.44 nm²) that is 27.5 Å high.", "dft": "Plane-wave PAW DFT in our DFT code, with a cutoff of 540 eV (around which the plane waves fade out), the Γ point alone, Gaussian smearing of 0.01 eV and a dipole correction. Each gas is one molecule in a box, at the same cutoff. Structures were converged on r²SCAN+rVV10's own forces, to 0.03 eV/Å unless a doubt says otherwise, by our optimiser, in which a learned potential only chooses the next point. Each energy is then a single point with a search for lower electronic states, magnetic ones included. The values in HSE06-D3(BJ), rev-vdW-DF2, RPBE and ωB97M-V are such single points on r²SCAN+rVV10's structures, and not those methods' own minima or saddles. RPBE has no dispersion term, so can put a state that dispersion binds, as it does a large adsorbed molecule, far too high.", "search": "Paths were searched with the potential PET-MAD (PET-MAD-S 1.6, learned from r²SCAN without spin), with D3(BJ) added. From 4 choices of reacting atoms it relaxed 197 poses with the bonds half made, tried to climb from 32 of them to saddles, and drove the bonds from 20 other starts, and found 14 paths, repeats included. The choices were of these sorts: at an OH bonded to one Si, with that group's own hydrogen; at an OH bonded to one Si, whose proton is passed on by an OH bonded to one Si. A second learned potential made 146 further searches for saddles and relaxed 200 poses of the adsorbed gas. 2 of the lowest paths were then tried in DFT. The record gives one that runs downhill from the gas if there is one, and otherwise the lowest, preferring those without side reactions. Each saddle has a negative curvature in DFT, and was followed down on both sides. A lower path, or another reaction altogether, may exist. Any barrier between the gas and the path's start wasn't searched for in DFT.", "clusters": "A value “on a cluster” is the slab's in ωB97M-V, plus the named method's less ωB97M-V's on C5H19NOSi2, which is cut from each structure around the reacting atoms, with H on its 3 cut bonds. A gas is its own cluster. Those runs are our DFT code's, all-electron and scalar-relativistic, with the functionals in x2c-TZVPPall with added diffuse functions, and with no counterpoise correction. CCSD(T) is on restricted Hartree–Fock orbitals, with a frozen core and frozen natural orbitals, in x2c-TZVPPall, and MP2 adds the step to x2c-QZVPPall with diffuse functions, without extrapolating. Whatever the cluster leaves out, such as most of a molecule's binding by dispersion, stays the hybrid's. As a test of the cut, the change from r²SCAN+rVV10 to ωB97M-V in the barrier differs by 0.04 eV between cluster and slab, or 11% of that value.", "zero_point_terms": "They are harmonic, from the vibrations of 10 atoms at and around the reacting bonds, with all the others held. Each is for r²SCAN+rVV10's own states, and needn't suit a method whose value is between others. None is given for a value whose free molecule isn't wholly among those atoms. ", "warnings": "The optimiser's points go through the program's interface for dynamics, which can warn of a trajectory's energy whenever the search jumps to an unrelated structure. A real change of electronic state at a given structure shows against its single point, and is then listed as a doubt."}, "known_errors": ["This sort of step missed our check against measurements. Against 4 measured apparent activation energies, of silanes with silica's OH and of water with Al–CH₃, with zero-point terms added, r²SCAN+rVV10 was off by 0.27 eV on average (31% of their mean size), and too low in 2. On the same structures the error was 0.26 eV (30%) in HSE06-D3(BJ), 0.28 eV (33%) in rev-vdW-DF2, 0.48 eV (56%) in RPBE. Of 5 differences over 0.3 eV between those cases, r²SCAN+rVV10 had the right sign in 3, and was off by 0.45 eV (55%) on average. One reference was measured in supercritical CO₂, and one is our slope through two measured rates. No barrier of a metal precursor, or on a nitride, was checked. As a rough test of energies, one molecule's ligand exchanges in r²SCAN+rVV10 released this share of a whole cycle's measured heat, which includes the film's condensation: 72% for Al₂O₃.", "In 97 random steps of this kind, searched with one potential, a second search with twice the tries found a path more than 0.1 eV lower, or one with no barrier, in 16, where barriers averaged 0.9 eV. Three slower ones hadn't ended, and neither search can find a mechanism that wasn't among its routes.", "On our structures, mostly of non-metals, VASP's single points repeated 133 of r²SCAN+rVV10's barriers to 0.008 eV on average (1% of their mean size), and 159 reaction energies to 0.012 eV (1%). A finer k-mesh moved such values by under 0.01 eV on average (under 1%), and by 0.17 eV at most.", "Energies are electronic ones, extrapolated to no smearing, with no zero-point, thermal or entropy terms and no spin–orbit coupling. They hold for this slab and coverage, and the slab's size wasn't varied for this case."], "reacting_bonds": {"site_and_mechanism": "at an OH bonded to one Si, with that group's own hydrogen", "bonds_to_form": ["H129–N162", "Si148–O122"], "bonds_to_break": ["O122–H129"], "bonds_free_to_break_or_stay": ["Si148–N162"]}, "outcome": "One saddle was found on the path.", "values": [{"quantity": "barrier", "definition": "The energy of the saddle less that of the path's start.", "eV": {"r²SCAN+rVV10": 0.4, "CCSD(T) on a cluster": 0.29, "HSE06-D3(BJ)": 0.52, "rev-vdW-DF2": 0.5, "RPBE": 1.05, "ωB97M-V": 0.28}, "agreement": "The slab's 4 methods with dispersion span 0.24 eV, or 60% of r²SCAN+rVV10's value.", "zero_point_term_to_add_eV": {"r²SCAN+rVV10": 0.07}}, {"quantity": "saddle's energy from the gas", "definition": "The energy of the saddle less that of the reactants apart. It's negative where the saddle lies below the gas's level.", "eV": {"r²SCAN+rVV10": -0.39, "CCSD(T) on a cluster": -0.41, "HSE06-D3(BJ)": -0.26, "rev-vdW-DF2": -0.25, "RPBE": 1.12, "ωB97M-V": -0.41}, "agreement": "The slab's 4 methods with dispersion agree on the sign, and span 0.16 eV, or 41% of r²SCAN+rVV10's value. RPBE, without dispersion, has the opposite sign to r²SCAN+rVV10."}, {"quantity": "reverse barrier", "definition": "The energy of the saddle less that of the path's end.", "eV": {"r²SCAN+rVV10": 0.81, "CCSD(T) on a cluster": 0.82, "HSE06-D3(BJ)": 0.95, "rev-vdW-DF2": 0.81, "RPBE": 1.34, "ωB97M-V": 0.8}, "agreement": "The slab's 4 methods with dispersion span 0.15 eV, or 19% of r²SCAN+rVV10's value.", "zero_point_term_to_add_eV": {"r²SCAN+rVV10": -0.01}}, {"quantity": "largest rise", "definition": "Each method's own largest rise from one state to a later one, between the reactants and the products, among the states that it calculated. In r²SCAN+rVV10 it's from the path's start to the saddle.", "eV": {"r²SCAN+rVV10": 0.4, "CCSD(T) on a cluster": 0.36, "HSE06-D3(BJ)": 0.52, "rev-vdW-DF2": 0.5, "RPBE": 1.12, "ωB97M-V": 0.35}, "agreement": "The slab's 4 methods with dispersion span 0.17 eV, or 43% of r²SCAN+rVV10's value.", "zero_point_term_to_add_eV": {"r²SCAN+rVV10": 0.07}}, {"quantity": "adsorption energy", "definition": "The energy of the path's start less that of the reactants apart. It's negative where the gas binds, before it reacts. Only places near the reacting sites were searched.", "eV": {"r²SCAN+rVV10": -0.79, "CCSD(T) on a cluster": -0.7, "HSE06-D3(BJ)": -0.78, "rev-vdW-DF2": -0.74, "RPBE": 0.06, "ωB97M-V": -0.69}, "agreement": "The slab's 4 methods with dispersion agree on the sign, and span 0.10 eV, or 13% of r²SCAN+rVV10's value. RPBE, without dispersion, has the opposite sign to r²SCAN+rVV10."}, {"quantity": "reaction energy", "definition": "The energy of the products apart less that of the reactants apart. It's negative where the step releases energy. The surface after was relaxed from this path's end, and may not be in its lowest form.", "eV": {"r²SCAN+rVV10": -0.85, "CCSD(T) on a cluster": -0.87, "HSE06-D3(BJ)": -0.87, "rev-vdW-DF2": -0.76, "RPBE": -0.4, "ωB97M-V": -0.87}, "agreement": "The slab's 4 methods with dispersion agree on the sign, and span 0.11 eV, or 13% of r²SCAN+rVV10's value. RPBE, without dispersion, has the same sign as r²SCAN+rVV10."}, {"quantity": "reaction energy before anything leaves", "definition": "The energy of the path's end less that of the reactants apart.", "eV": {"r²SCAN+rVV10": -1.2, "CCSD(T) on a cluster": -1.23, "HSE06-D3(BJ)": -1.21, "rev-vdW-DF2": -1.06, "RPBE": -0.23, "ωB97M-V": -1.22}, "agreement": "The slab's 4 methods with dispersion agree on the sign, and span 0.16 eV, or 13% of r²SCAN+rVV10's value. RPBE, without dispersion, has the same sign as r²SCAN+rVV10."}, {"quantity": "desorption energy of what leaves", "definition": "The energy of the products apart less that of the path's end. It includes the surface's relaxation afterwards, and no barrier to it was searched for.", "eV": {"r²SCAN+rVV10": 0.35, "CCSD(T) on a cluster": 0.36, "HSE06-D3(BJ)": 0.33, "rev-vdW-DF2": 0.3, "RPBE": -0.18, "ωB97M-V": 0.35}, "agreement": "The slab's 4 methods with dispersion agree on the sign, and span 0.05 eV, or 14% of r²SCAN+rVV10's value. RPBE, without dispersion, has the opposite sign to r²SCAN+rVV10."}], "notes": ["A separate search over sites and conformers found no product of this equation alone that lies more than 0.05 eV below this path's.", "No rate is given, since the barrier or the vibrations that were calculated don't support one."], "states": {"about": "All of these are r²SCAN+rVV10's, unless a key names another method. An atom's number is its place in the cell, and a bonded neighbour is any atom within about 1.3 times the sum of the covalent radii, which at a saddle can be a mere contact. Energies count from the surface before the step, with any arriving gas far away. An imaginary wavenumber is from DFT's curvature along a direction that the optimiser's model gave, so its size is a lower limit. Stiff vibrations are the harmonic ones above 1300 cm⁻¹, of the atoms around the reacting bonds alone. A slab's gap and edges are those of the whole thin slab at its k-points, surface states and underside included, so they aren't the material's own. Where a molecule has no bound empty level, its LUMO is a state of its box. The dipole is the whole cell's, and is positive where its positive end is on top.", "in_order": [{"state": "the surface before the step", "is": "a minimum", "lengths_Å": {"O122–H129": 0.97}, "stiff_vibrations_per_cm": [3598], "bonded_neighbours_Å": {"O122": "H129 0.97, Si87 1.64", "H129": "O122 0.97"}, "bader_charges_e": {"O122": -1.47, "H129": 0.64}, "gap_eV": {"r²SCAN+rVV10": 6.47, "HSE06-D3(BJ)": 7.65}, "band_edges_from_the_vacuum_eV": {"r²SCAN+rVV10": {"highest_filled": -8.38, "lowest_empty": -1.91}, "HSE06-D3(BJ)": {"highest_filled": -9.3, "lowest_empty": -1.64}}, "dipole_e_Å": -0.06}, {"state": "the arriving gas", "is": "a molecule of SiC₅H₁₅N", "lengths_Å": {"Si148–N162": 1.73}, "bonded_neighbours_Å": {"Si148": "N162 1.73, C153 1.87, C149 1.87, C157 1.88", "N162": "C163 1.45, C161 1.45, Si148 1.73"}, "bader_charges_e": {"Si148": 3.02, "N162": -1.51}, "homo_lumo_gap_eV": {"r²SCAN+rVV10": 4.76, "HSE06-D3(BJ)": 5.13}}, {"state": "the path's start", "is": "a minimum", "energy_eV": -0.79, "lengths_Å": {"H129–N162": 1.48, "Si148–O122": 3.47, "O122–H129": 1.07, "Si148–N162": 1.78}, "stiff_vibrations_per_cm": [1402, 1921], "bonded_neighbours_Å": {"O122": "H129 1.07, Si87 1.61", "H129": "O122 1.07", "Si148": "N162 1.78, C153 1.86, C149 1.86, C157 1.87", "N162": "C161 1.47, C163 1.47, Si148 1.78"}, "bader_charges_e": {"O122": -1.51, "H129": 0.62, "Si148": 3.0, "N162": -1.46, "sum over the atoms from the gas": 0.13}, "gap_eV": {"r²SCAN+rVV10": 4.98, "HSE06-D3(BJ)": 5.91}, "dipole_e_Å": 0.62}, {"state": "the saddle", "is": "a saddle", "energy_eV": -0.39, "lengths_Å": {"H129–N162": 1.02, "Si148–O122": 1.97, "O122–H129": 2.11, "Si148–N162": 1.99}, "angles_deg": {"O122–H129–N162": 101, "Si148–N162–H129": 103, "H129–O122–Si148": 73, "N162–Si148–O122": 79}, "imaginary_wavenumber_per_cm": 47, "stiff_vibrations_per_cm": [1458, 3385], "bonded_neighbours_Å": {"O122": "Si87 1.60, Si148 1.97", "H129": "N162 1.02", "Si148": "C153 1.88, C149 1.90, C157 1.93, O122 1.97, N162 1.99", "N162": "H129 1.02, C161 1.48, C163 1.48, Si148 1.99"}, "bader_charges_e": {"O122": -1.63, "H129": 0.45, "Si148": 3.0, "N162": -1.25}, "gap_eV": {"r²SCAN+rVV10": 4.61, "HSE06-D3(BJ)": 5.48}, "dipole_e_Å": 0.32}, {"state": "the path's end", "is": "a minimum", "energy_eV": -1.2, "lengths_Å": {"H129–N162": 1.01, "Si148–O122": 1.69, "O122–H129": 4.42, "Si148–N162": 4.3}, "stiff_vibrations_per_cm": [1476, 3520], "bonded_neighbours_Å": {"O122": "Si87 1.62, Si148 1.69", "H129": "N162 1.01", "Si148": "O122 1.69, C153 1.85, C157 1.86, C149 1.86", "N162": "H129 1.01, C163 1.45, C161 1.45"}, "bader_charges_e": {"O122": -1.68, "H129": 0.35, "Si148": 3.04, "N162": -1.04}, "gap_eV": {"r²SCAN+rVV10": 3.47, "HSE06-D3(BJ)": 4.48}, "dipole_e_Å": 0.05}, {"state": "the surface after the step", "is": "a minimum", "lengths_Å": {"Si148–O122": 1.68}, "bonded_neighbours_Å": {"O122": "Si87 1.62, Si148 1.68", "Si148": "O122 1.68, C153 1.86, C157 1.86, C149 1.86"}, "bader_charges_e": {"O122": -1.68, "Si148": 3.04}, "gap_eV": {"r²SCAN+rVV10": 5.81, "HSE06-D3(BJ)": 6.75}, "band_edges_from_the_vacuum_eV": {"r²SCAN+rVV10": {"highest_filled": -7.37, "lowest_empty": -1.56}, "HSE06-D3(BJ)": {"highest_filled": -8.03, "lowest_empty": -1.29}}, "dipole_e_Å": 0.22}, {"state": "the leaving gas", "is": "a molecule of C₂H₇N", "lengths_Å": {"H129–N162": 1.01}, "stiff_vibrations_per_cm": [1477, 3517], "bonded_neighbours_Å": {"H129": "N162 1.01", "N162": "H129 1.01, C161 1.45, C163 1.45"}, "bader_charges_e": {"H129": 0.34, "N162": -1.03}, "homo_lumo_gap_eV": {"r²SCAN+rVV10": 5.15, "HSE06-D3(BJ)": 5.61}}]}, "structures": {"about": "Positions in Å of the reacting groups and the atoms that hold them, with the vacuum along +z. The slab is periodic in its plane, so two bonded atoms may be printed a cell apart. The minima and saddles are r²SCAN+rVV10's.", "the path's start": "Si87 0.68 8.89 14.31; O122 -0.09 9.90 15.30; H129 -0.29 9.70 16.33; Si148 0.80 10.19 18.63; C149 2.35 9.73 17.72; H150 2.47 8.65 17.59; H151 2.36 10.18 16.72; H152 3.23 10.10 18.25; C153 0.56 12.04 18.61; H154 1.48 12.52 18.97; H155 -0.26 12.37 19.25; H156 0.38 12.41 17.60; C157 0.84 9.54 20.38; H158 -0.11 9.72 20.90; H159 1.62 10.03 20.96; H160 1.04 8.46 20.41; C161 -0.68 8.00 17.84; N162 -0.58 9.46 17.76; C163 -1.90 10.08 17.98; H164 0.30 7.55 17.68; H165 -1.35 7.64 17.06; H166 -1.07 7.67 18.81; H167 -1.85 11.15 17.79; H168 -2.26 9.92 19.00; H169 -2.61 9.65 17.27", "the saddle": "Si87 0.68 8.90 14.38; O122 -0.12 9.73 15.49; H129 -1.79 8.62 16.15; Si148 -0.20 9.91 17.45; C149 1.70 9.93 17.38; H150 2.07 8.90 17.26; H151 2.09 10.51 16.54; H152 2.13 10.31 18.31; C153 -1.18 11.50 17.35; H154 -0.51 12.37 17.34; H155 -1.83 11.61 18.21; H156 -1.79 11.57 16.44; C157 -0.24 9.59 19.35; H158 -1.22 9.55 19.83; H159 0.29 10.44 19.80; H160 0.32 8.70 19.66; C161 -1.00 7.14 17.34; N162 -1.56 8.50 17.14; C163 -2.83 8.64 17.88; H164 -0.08 7.03 16.78; H165 -1.72 6.38 17.02; H166 -0.80 7.00 18.40; H167 -3.21 9.65 17.76; H168 -2.66 8.43 18.94; H169 -3.55 7.92 17.48", "the path's end": "Si87 0.71 8.84 14.32; O122 -0.06 9.72 15.44; H129 -3.84 8.47 17.36; Si148 -0.43 9.50 17.07; C149 1.17 9.76 18.00; H150 1.92 9.04 17.69; H151 1.56 10.76 17.82; H152 1.02 9.65 19.07; C153 -1.67 10.81 17.50; H154 -1.28 11.81 17.30; H155 -1.92 10.76 18.56; H156 -2.59 10.69 16.94; C157 -1.08 7.78 17.31; H158 -1.56 7.69 18.29; H159 -0.29 7.03 17.25; H160 -1.84 7.54 16.56; C161 -4.84 7.08 18.44; N162 -4.45 8.45 18.17; C163 -5.60 9.31 17.92; H164 -3.96 6.44 18.49; H165 -5.54 6.66 17.69; H166 -5.35 7.03 19.41; H167 -5.26 10.32 17.68; H168 -6.22 9.36 18.82; H169 -6.25 8.95 17.10"}, "run_times": ["search for the step's paths with the learned potential PET-MAD and D3(BJ) (169 atoms): 6,364 s on 16 vCPUs (Intel Xeon).", "first guesses at the step's saddles with the learned potential PET-MAD and D3(BJ) (169 atoms): 1,151 s on 16 vCPUs (AMD EPYC).", "searches for saddles and their ends with a learned potential, and not DFT, 3 runs (169 atoms): 22 to 279 s each on one shared H100.", "turning groups about their bonds, with no energies: 5 s on 4 vCPUs (AMD EPYC).", "relaxations with a learned potential, and not DFT, 2 runs (159 to 169 atoms): 28 to 38 s each on one shared H100.", "checks of the proposed structures with the learned potential PET-MAD and D3(BJ), 2 runs (169 atoms): 77 to 305 s each on 8 vCPUs (AMD EPYC).", "r²SCAN+rVV10 relaxation in our DFT code, with the learned potential PET-MAD choosing the steps, 10 runs (147 to 169 atoms): 39 to 154 s each on 16 vCPUs (AMD EPYC).", "r²SCAN+rVV10 single point in our DFT code, with a search for lower electronic states, 13 runs (147 to 169 atoms): 49 to 142 s each on 16 vCPUs (AMD EPYC).", "r²SCAN+rVV10 relaxation of a molecule in our DFT code, with the learned potential PET-MAD choosing the steps, 3 runs (10 to 22 atoms): 29 to 39 s each on 8 vCPUs (AMD EPYC).", "r²SCAN+rVV10 single point of a molecule in our DFT code, with a search for lower electronic states, 3 runs (10 to 22 atoms): 22 to 52 s each on 8 vCPUs (AMD EPYC).", "r²SCAN+rVV10 search for saddles and their ends in our DFT code, with the learned potential PET-MAD choosing the steps (169 atoms): 1,858 s on 16 vCPUs (AMD EPYC).", "search for the lowest product with the learned potential PET-MAD and D3(BJ) (169 atoms): 611 s on 16 vCPUs (AMD EPYC).", "rev-vdW-DF2 single point of a molecule in our DFT code, with a search for lower electronic states, 2 runs (10 to 22 atoms): 16 to 30 s each on 8 vCPUs (AMD EPYC).", "RPBE single point of a molecule in our DFT code, with a search for lower electronic states, 2 runs (10 to 22 atoms): 7 to 18 s each on 8 vCPUs (AMD EPYC).", "HSE06-D3(BJ) single point of a molecule in our DFT code, with a search for lower electronic states (22 atoms): 15 s on one H200.", "ωB97M-V single point of a molecule in our DFT code, with a search for lower electronic states (22 atoms): 19 s on one H200.", "HSE06-D3(BJ) single point of a molecule in our DFT code, with a search for lower electronic states (10 atoms): 19 s on 8 vCPUs (AMD EPYC).", "ωB97M-V single point of a molecule in our DFT code, with a search for lower electronic states (10 atoms): 49 s on 8 vCPUs (AMD EPYC).", "rev-vdW-DF2 single point in our DFT code, with a search for lower electronic states (147 atoms): 57 s on 16 vCPUs (AMD EPYC).", "RPBE single point in our DFT code, with a search for lower electronic states (147 atoms): 59 s on 16 vCPUs (AMD EPYC).", "HSE06-D3(BJ) single point in our DFT code, with a search for lower electronic states (147 atoms): 14 s on one H200.", "ωB97M-V single point in our DFT code, with a search for lower electronic states (147 atoms): 27 s on one H200.", "rev-vdW-DF2 single points on 4 structures in our DFT code, with a search for lower electronic states (169 atoms): 634 s on 16 vCPUs (Intel Xeon).", "RPBE single points on 4 structures in our DFT code, with a search for lower electronic states (169 atoms): 256 s on 16 vCPUs (Intel Xeon).", "HSE06-D3(BJ) single points on 4 structures in our DFT code, with a search for lower electronic states (169 atoms): 78 s on one H200.", "ωB97M-V single points on 4 structures in our DFT code, with a search for lower electronic states (169 atoms): 115 s on one H200.", "r²SCAN+rVV10 force constants by finite differences in our DFT code, 5 runs (147 to 169 atoms): 297 to 783 s each on 16 vCPUs (AMD EPYC, Intel Xeon).", "r²SCAN+rVV10 force constants by finite differences in our DFT code, 2 runs (10 to 22 atoms): 103 to 278 s each on 8 vCPUs (AMD EPYC).", "single points of a molecule or a capped cluster in HSE06-D3(BJ), ωB97M-V, r²SCAN+rVV10, in a triple-zeta basis, in our DFT code, 7 runs (6 to 28 atoms): 4 to 18 s each on 8 vCPUs (AMD EPYC, Intel Xeon).", "CCSD(T) of a molecule or a capped cluster in a triple-zeta basis, with MP2 in a quadruple-zeta one, in our DFT code, 2 runs (6 to 10 atoms): 6 to 14 s each on 8 vCPUs (AMD EPYC).", "CCSD(T) of a molecule or a capped cluster in a triple-zeta basis, with MP2 in a quadruple-zeta one, in our DFT code, 5 runs (18 to 28 atoms): 62 to 325 s each on 16 vCPUs (AMD EPYC)."]}